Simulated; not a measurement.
{"series": "the passivants of one O vacancy (at O208, a vacancy of O) in a stack of SiO₂ on strained Si₀.₅Ge₀.₅(001), by the passivant", "what_changes": "the passivant", "about": "These values are gathered from the members' own records, and the series may have further members that aren't given here. A pair of members is compared in the methods that have both. The methods disagree on it if two put it in opposite orders, each by more than any stated margin, and it's otherwise too close to tell if one is within that margin. Signs are counted likewise. A percentage is null where the mean size is within the margin. Agreement between methods doesn't show that they're right.", "quantities": [{"quantity": "the binding energy against the free atoms or radicals, in eV, with the Fermi level at mid-gap in Si₀.₅Ge₀.₅", "methods_and_checks": ["Plane-wave PAW DFT, with waves that fade out about a cutoff of 510 eV and end at 561, the one k-point (¼, ¼, ¼) and 0.01 eV of Gaussian smearing. The meta-GGA r²SCAN and the screened hybrid HSE06 each relaxed all the atoms, at a fixed lattice. The learned potential PET-MAD proposed the forms. Each defect is in its lowest held charge, and a group such as OH is whole unless a note says otherwise. A layer's band edges are calculated apart, in the same functional on a k-mesh, and lined up by the potential at its inner atoms. They are the bulk material's, and lack a thin layer's confinement, though a monolayer's are those of the lone sheet. A crystal's have r²SCAN's shift from spin–orbit coupling, which nothing else has, and a glass's lie in the tails of its bands. Against 10 measured activation energies of H₂'s reaction with dangling bonds and of the H's loss, with zero-point terms, HSE06 was 0.35 eV off on average (16% of their size). That missed our marks, but beat predicting no change between like cases. The others' mean misses were: HISS 0.36 eV (17%), r²SCAN 0.39 eV (18%). At the Si and Ge of a channel, its barriers counted from H₂ in the gas were on average 0.33 eV too low (21%), and its energies to free an H atom 0.48 eV too high (18%). Some of the measured barriers count from H₂ dissolved in the oxide, which could move that first error by 0.1 eV (6%) either way. Those are all in Si, SiGe, SiC or SiO₂, and no other material's, passivant's or step's energy was checked. r²SCAN's anharmonic X–H stretches were on average 2.6% from 12 measured ones, some of them on free surfaces. That failed our check, as it did no better between like cases than predicting no change. Against 10 measured levels of dangling bonds at Si and SiC under SiO₂, HSE06 was 0.58 eV off on average (28% of the gap). That failed our check, as it did no better between like cases than predicting no change. On Si its +1/0 levels were on average 0.31 eV too low (28%), and its 0/−1 levels 0.13 eV too high (12%). On SiC those of a C adatom over a second-layer C, which may not be the measured centre, were 2.01 eV too high (62%). Against 46 measured levels of main-group defects in bulk crystals, placed in the middle of such stacks' channels, HSE06 gave a value for 43, and was 0.13 eV off on average (7% of the gap). That missed our marks, but beat predicting no change between like cases. Against 24 measured levels of transition metals placed likewise, HSE06 was 0.18 eV off on average (13% of the gap). That passed our check. Against 9 measured levels in insulators, which are less surely assigned, HSE06 gave a value for 7, and was 0.54 eV off on average (8% of the insulator's calculated gap), mostly too low. That missed our marks, but beat predicting no change between like cases. Against 36 measured valence offsets at insulators, HSE06 was 0.73 eV off on average (36% of their size), mostly too low. That missed our marks, but beat predicting no change between like cases. HSE06's isotropic hyperfine couplings were a median of 22% from 9 measured ones. That missed our marks, but beat predicting no change between like cases. For SiO₂ on strained Si₀.₅Ge₀.₅(001), the HSE06 barrier for electrons from Si₀.₅Ge₀.₅ into amorphous SiO₂, as a mean over its interfaces, is 0.70 eV (23%) under one laboratory's measurement. On SiO₂ on strained Si₀.₅Ge₀.₅(001): The disorder of so small a cell leaves a built-in field of about 0.5 V/nm in the film, in HSE06, which shifts its levels with depth."], "members": [{"member": "2 F", "HSE06": 9.53, "HISS": 9.86, "r²SCAN": 10.0}, {"member": "2 H", "HSE06": 4.99, "HISS": 5.19, "r²SCAN": 5.14}, {"member": "Cl", "note": "At mid-gap HSE06 has the charge 0 when bare, and +1 with the passivant.", "HSE06": 2.5, "HISS": 2.68, "r²SCAN": 2.62}, {"member": "F", "note": "At mid-gap HSE06 has the charge 0 when bare, and +1 with the passivant.", "HSE06": 4.31, "HISS": 4.56, "r²SCAN": 4.53}, {"member": "H", "HSE06": 1.71, "HISS": 1.84, "r²SCAN": 1.87}, {"member": "H and F", "note": "With the passivant: In HSE06 these atoms have left their sites in the clean stack, by up to 1.6 Å: in charge 0, Si98. The energies and levels of such a charge include that rearrangement.", "HSE06": 7.66, "HISS": 7.98, "r²SCAN": 7.97}, {"member": "H and OH", "HSE06": 6.44, "HISS": 6.66, "r²SCAN": 6.67}, {"member": "N", "note": "At mid-gap HSE06 has the charge 0 when bare, and −1 with the passivant.", "HSE06": 6.18, "HISS": 6.04, "r²SCAN": 6.44}, {"member": "NH", "note": "In HSE06's charge −1 the group has come apart, as H210 has left it. In HSE06's charge −2 the group has come apart, as H210 has left it. With the passivant: In HSE06's charge −1 and −2 the defect's rebonding has left Si94 short of a bond, about 5 Å away and 2.4 Å into the Si₀.₅Ge₀.₅ from interface 1, strained Si₀.₅Ge₀.₅(001) under SiO₂. In charge −1 an unpaired electron is centred there. A carrier on such an atom counts as staying at the defect, but the place given and the model of the images don't follow it there. ", "HSE06": 6.09, "HISS": 6.29, "r²SCAN": 6.21}, {"member": "S", "HSE06": 4.73, "HISS": 4.89, "r²SCAN": 4.92}], "agreement": {"margin": 0.05, "all methods": {"on_each_member's_sign": {"agree": 10, "disagree": 0}, "on_each_pair's_order": {"agree": 44, "disagree": 1}}, "HISS against HSE06": {"on_each_member's_sign": {"agree": 10, "disagree": 0}, "on_each_pair's_order": {"agree": 44, "disagree": 1}, "mean_difference": 0.185, "mean_absolute_difference_as_percent_of_the_mean_size": 3.9, "mean_absolute_difference_in_changes_between_members_as_percent_of_their_mean_size": 5.0}, "r²SCAN against HSE06": {"on_each_member's_sign": {"agree": 10, "disagree": 0}, "on_each_pair's_order": {"agree": 45, "disagree": 0}, "mean_difference": 0.223, "mean_absolute_difference_as_percent_of_the_mean_size": 4.1, "mean_absolute_difference_in_changes_between_members_as_percent_of_their_mean_size": 4.3}}}, {"quantity": "the energy that passivation takes up, in eV, with atoms exchanged with their elements and the Fermi level at mid-gap in Si₀.₅Ge₀.₅", "methods_and_checks": ["Plane-wave PAW DFT, with waves that fade out about a cutoff of 510 eV and end at 561, the one k-point (¼, ¼, ¼) and 0.01 eV of Gaussian smearing. The meta-GGA r²SCAN and the screened hybrid HSE06 each relaxed all the atoms, at a fixed lattice. The learned potential PET-MAD proposed the forms. Each defect is in its lowest held charge, and a group such as OH is whole unless a note says otherwise. A layer's band edges are calculated apart, in the same functional on a k-mesh, and lined up by the potential at its inner atoms. They are the bulk material's, and lack a thin layer's confinement, though a monolayer's are those of the lone sheet. A crystal's have r²SCAN's shift from spin–orbit coupling, which nothing else has, and a glass's lie in the tails of its bands. Against 10 measured activation energies of H₂'s reaction with dangling bonds and of the H's loss, with zero-point terms, HSE06 was 0.35 eV off on average (16% of their size). That missed our marks, but beat predicting no change between like cases. The others' mean misses were: HISS 0.36 eV (17%), r²SCAN 0.39 eV (18%). At the Si and Ge of a channel, its barriers counted from H₂ in the gas were on average 0.33 eV too low (21%), and its energies to free an H atom 0.48 eV too high (18%). Some of the measured barriers count from H₂ dissolved in the oxide, which could move that first error by 0.1 eV (6%) either way. Those are all in Si, SiGe, SiC or SiO₂, and no other material's, passivant's or step's energy was checked. r²SCAN's anharmonic X–H stretches were on average 2.6% from 12 measured ones, some of them on free surfaces. That failed our check, as it did no better between like cases than predicting no change. Against 10 measured levels of dangling bonds at Si and SiC under SiO₂, HSE06 was 0.58 eV off on average (28% of the gap). That failed our check, as it did no better between like cases than predicting no change. On Si its +1/0 levels were on average 0.31 eV too low (28%), and its 0/−1 levels 0.13 eV too high (12%). On SiC those of a C adatom over a second-layer C, which may not be the measured centre, were 2.01 eV too high (62%). Against 46 measured levels of main-group defects in bulk crystals, placed in the middle of such stacks' channels, HSE06 gave a value for 43, and was 0.13 eV off on average (7% of the gap). That missed our marks, but beat predicting no change between like cases. Against 24 measured levels of transition metals placed likewise, HSE06 was 0.18 eV off on average (13% of the gap). That passed our check. Against 9 measured levels in insulators, which are less surely assigned, HSE06 gave a value for 7, and was 0.54 eV off on average (8% of the insulator's calculated gap), mostly too low. That missed our marks, but beat predicting no change between like cases. Against 36 measured valence offsets at insulators, HSE06 was 0.73 eV off on average (36% of their size), mostly too low. That missed our marks, but beat predicting no change between like cases. HSE06's isotropic hyperfine couplings were a median of 22% from 9 measured ones. That missed our marks, but beat predicting no change between like cases. For SiO₂ on strained Si₀.₅Ge₀.₅(001), the HSE06 barrier for electrons from Si₀.₅Ge₀.₅ into amorphous SiO₂, as a mean over its interfaces, is 0.70 eV (23%) under one laboratory's measurement. On SiO₂ on strained Si₀.₅Ge₀.₅(001): The disorder of so small a cell leaves a built-in field of about 0.5 V/nm in the film, in HSE06, which shifts its levels with depth."], "members": [{"member": "2 F", "HSE06": -7.98, "HISS": -8.57, "r²SCAN": -8.29}, {"member": "2 H", "HSE06": -0.46, "HISS": -0.66, "r²SCAN": -0.47}, {"member": "Cl", "note": "At mid-gap HSE06 has the charge 0 when bare, and +1 with the passivant.", "HSE06": -1.2, "HISS": -1.47, "r²SCAN": -1.33}, {"member": "F", "note": "At mid-gap HSE06 has the charge 0 when bare, and +1 with the passivant.", "HSE06": -3.53, "HISS": -3.91, "r²SCAN": -3.67}, {"member": "H", "HSE06": 0.56, "HISS": 0.42, "r²SCAN": 0.47}, {"member": "H and F", "note": "With the passivant: In HSE06 these atoms have left their sites in the clean stack, by up to 1.6 Å: in charge 0, Si98. The energies and levels of such a charge include that rearrangement.", "HSE06": -4.62, "HISS": -5.07, "r²SCAN": -4.78}, {"member": "H and OH", "HSE06": -3.78, "HISS": -4.17, "r²SCAN": -3.89}, {"member": "N", "note": "At mid-gap HSE06 has the charge 0 when bare, and −1 with the passivant.", "HSE06": -1.28, "HISS": -1.35, "r²SCAN": -1.65}, {"member": "NH", "note": "In HSE06's charge −1 the group has come apart, as H210 has left it. In HSE06's charge −2 the group has come apart, as H210 has left it. With the passivant: In HSE06's charge −1 and −2 the defect's rebonding has left Si94 short of a bond, about 5 Å away and 2.4 Å into the Si₀.₅Ge₀.₅ from interface 1, strained Si₀.₅Ge₀.₅(001) under SiO₂. In charge −1 an unpaired electron is centred there. A carrier on such an atom counts as staying at the defect, but the place given and the model of the images don't follow it there. ", "HSE06": -2.62, "HISS": -2.99, "r²SCAN": -2.75}, {"member": "S", "HSE06": -1.88, "HISS": -2.2, "r²SCAN": -1.98}], "agreement": {"margin": 0.05, "all methods": {"on_each_member's_sign": {"agree": 10, "disagree": 0}, "on_each_pair's_order": {"agree": 44, "disagree": 1}}, "HISS against HSE06": {"on_each_member's_sign": {"agree": 10, "disagree": 0}, "on_each_pair's_order": {"agree": 44, "disagree": 1}, "mean_difference": -0.318, "mean_absolute_difference_as_percent_of_the_mean_size": 11.4, "mean_absolute_difference_in_changes_between_members_as_percent_of_their_mean_size": 6.5}, "r²SCAN against HSE06": {"on_each_member's_sign": {"agree": 10, "disagree": 0}, "on_each_pair's_order": {"agree": 45, "disagree": 0}, "mean_difference": -0.155, "mean_absolute_difference_as_percent_of_the_mean_size": 5.6, "mean_absolute_difference_in_changes_between_members_as_percent_of_their_mean_size": 4.1}}}, {"quantity": "the level +2/+1 with the passivant, in eV over the valence edge of Si₀.₅Ge₀.₅", "methods_and_checks": ["Plane-wave PAW DFT, with waves that fade out about a cutoff of 510 eV and end at 561, the one k-point (¼, ¼, ¼) and 0.01 eV of Gaussian smearing. The meta-GGA r²SCAN and the screened hybrid HSE06 each relaxed all the atoms, at a fixed lattice. The learned potential PET-MAD proposed the forms. Each defect is in its lowest held charge, and a group such as OH is whole unless a note says otherwise. A layer's band edges are calculated apart, in the same functional on a k-mesh, and lined up by the potential at its inner atoms. They are the bulk material's, and lack a thin layer's confinement, though a monolayer's are those of the lone sheet. A crystal's have r²SCAN's shift from spin–orbit coupling, which nothing else has, and a glass's lie in the tails of its bands. Against 10 measured activation energies of H₂'s reaction with dangling bonds and of the H's loss, with zero-point terms, HSE06 was 0.35 eV off on average (16% of their size). That missed our marks, but beat predicting no change between like cases. The others' mean misses were: HISS 0.36 eV (17%), r²SCAN 0.39 eV (18%). At the Si and Ge of a channel, its barriers counted from H₂ in the gas were on average 0.33 eV too low (21%), and its energies to free an H atom 0.48 eV too high (18%). Some of the measured barriers count from H₂ dissolved in the oxide, which could move that first error by 0.1 eV (6%) either way. Those are all in Si, SiGe, SiC or SiO₂, and no other material's, passivant's or step's energy was checked. r²SCAN's anharmonic X–H stretches were on average 2.6% from 12 measured ones, some of them on free surfaces. That failed our check, as it did no better between like cases than predicting no change. Against 10 measured levels of dangling bonds at Si and SiC under SiO₂, HSE06 was 0.58 eV off on average (28% of the gap). That failed our check, as it did no better between like cases than predicting no change. On Si its +1/0 levels were on average 0.31 eV too low (28%), and its 0/−1 levels 0.13 eV too high (12%). On SiC those of a C adatom over a second-layer C, which may not be the measured centre, were 2.01 eV too high (62%). Against 46 measured levels of main-group defects in bulk crystals, placed in the middle of such stacks' channels, HSE06 gave a value for 43, and was 0.13 eV off on average (7% of the gap). That missed our marks, but beat predicting no change between like cases. Against 24 measured levels of transition metals placed likewise, HSE06 was 0.18 eV off on average (13% of the gap). That passed our check. Against 9 measured levels in insulators, which are less surely assigned, HSE06 gave a value for 7, and was 0.54 eV off on average (8% of the insulator's calculated gap), mostly too low. That missed our marks, but beat predicting no change between like cases. Against 36 measured valence offsets at insulators, HSE06 was 0.73 eV off on average (36% of their size), mostly too low. That missed our marks, but beat predicting no change between like cases. HSE06's isotropic hyperfine couplings were a median of 22% from 9 measured ones. That missed our marks, but beat predicting no change between like cases. For SiO₂ on strained Si₀.₅Ge₀.₅(001), the HSE06 barrier for electrons from Si₀.₅Ge₀.₅ into amorphous SiO₂, as a mean over its interfaces, is 0.70 eV (23%) under one laboratory's measurement. On SiO₂ on strained Si₀.₅Ge₀.₅(001): The disorder of so small a cell leaves a built-in field of about 0.5 V/nm in the film, in HSE06, which shifts its levels with depth."], "members": [{"member": "2 F", "note": "In HSE06 these two charges are never the lowest together.", "r²SCAN": -0.3}, {"member": "2 H", "note": "In HSE06 these two charges are never the lowest together.", "HSE06": -0.09, "HISS": -0.06, "TASK": -0.27}, {"member": "H and F", "note": "In HSE06 these two charges are never the lowest together. With the passivant: In HSE06 these atoms have left their sites in the clean stack, by up to 1.6 Å: in charge 0, Si98. The energies and levels of such a charge include that rearrangement.", "HSE06": -0.05, "HISS": 0.07, "TASK": -0.43, "r²SCAN": -0.27}]}, {"quantity": "the level +2/0 with the passivant, in eV over the valence edge of Si₀.₅Ge₀.₅", "methods_and_checks": ["Plane-wave PAW DFT, with waves that fade out about a cutoff of 510 eV and end at 561, the one k-point (¼, ¼, ¼) and 0.01 eV of Gaussian smearing. The meta-GGA r²SCAN and the screened hybrid HSE06 each relaxed all the atoms, at a fixed lattice. The learned potential PET-MAD proposed the forms. Each defect is in its lowest held charge, and a group such as OH is whole unless a note says otherwise. A layer's band edges are calculated apart, in the same functional on a k-mesh, and lined up by the potential at its inner atoms. They are the bulk material's, and lack a thin layer's confinement, though a monolayer's are those of the lone sheet. A crystal's have r²SCAN's shift from spin–orbit coupling, which nothing else has, and a glass's lie in the tails of its bands. Against 10 measured activation energies of H₂'s reaction with dangling bonds and of the H's loss, with zero-point terms, HSE06 was 0.35 eV off on average (16% of their size). That missed our marks, but beat predicting no change between like cases. The others' mean misses were: HISS 0.36 eV (17%), r²SCAN 0.39 eV (18%). At the Si and Ge of a channel, its barriers counted from H₂ in the gas were on average 0.33 eV too low (21%), and its energies to free an H atom 0.48 eV too high (18%). Some of the measured barriers count from H₂ dissolved in the oxide, which could move that first error by 0.1 eV (6%) either way. Those are all in Si, SiGe, SiC or SiO₂, and no other material's, passivant's or step's energy was checked. r²SCAN's anharmonic X–H stretches were on average 2.6% from 12 measured ones, some of them on free surfaces. That failed our check, as it did no better between like cases than predicting no change. Against 10 measured levels of dangling bonds at Si and SiC under SiO₂, HSE06 was 0.58 eV off on average (28% of the gap). That failed our check, as it did no better between like cases than predicting no change. On Si its +1/0 levels were on average 0.31 eV too low (28%), and its 0/−1 levels 0.13 eV too high (12%). On SiC those of a C adatom over a second-layer C, which may not be the measured centre, were 2.01 eV too high (62%). Against 46 measured levels of main-group defects in bulk crystals, placed in the middle of such stacks' channels, HSE06 gave a value for 43, and was 0.13 eV off on average (7% of the gap). That missed our marks, but beat predicting no change between like cases. Against 24 measured levels of transition metals placed likewise, HSE06 was 0.18 eV off on average (13% of the gap). That passed our check. Against 9 measured levels in insulators, which are less surely assigned, HSE06 gave a value for 7, and was 0.54 eV off on average (8% of the insulator's calculated gap), mostly too low. That missed our marks, but beat predicting no change between like cases. Against 36 measured valence offsets at insulators, HSE06 was 0.73 eV off on average (36% of their size), mostly too low. That missed our marks, but beat predicting no change between like cases. HSE06's isotropic hyperfine couplings were a median of 22% from 9 measured ones. That missed our marks, but beat predicting no change between like cases. For SiO₂ on strained Si₀.₅Ge₀.₅(001), the HSE06 barrier for electrons from Si₀.₅Ge₀.₅ into amorphous SiO₂, as a mean over its interfaces, is 0.70 eV (23%) under one laboratory's measurement. On SiO₂ on strained Si₀.₅Ge₀.₅(001): The disorder of so small a cell leaves a built-in field of about 0.5 V/nm in the film, in HSE06, which shifts its levels with depth."], "members": [{"member": "2 F", "HSE06": -0.86, "HISS": -0.81, "TASK": -1.07, "r²SCAN": -0.96}, {"member": "2 H", "HSE06": -1.22, "HISS": -1.2, "TASK": -1.66, "r²SCAN": -1.4}, {"member": "H and F", "note": "With the passivant: In HSE06 these atoms have left their sites in the clean stack, by up to 1.6 Å: in charge 0, Si98. The energies and levels of such a charge include that rearrangement.", "HSE06": -1.3, "HISS": -1.26, "TASK": -1.89, "r²SCAN": -1.55}], "agreement": {"margin": 0.05, "HISS against HSE06": {"on_each_member's_sign": {"agree": 3, "disagree": 0}, "on_each_pair's_order": {"agree": 3, "disagree": 0}, "mean_difference": 0.0367, "mean_absolute_difference_as_percent_of_the_mean_size": 3.3, "mean_absolute_difference_in_changes_between_members_as_percent_of_their_mean_size": 6.8}, "TASK against HSE06": {"on_each_member's_sign": {"agree": 3, "disagree": 0}, "on_each_pair's_order": {"agree": 3, "disagree": 0}, "mean_difference": -0.413, "mean_absolute_difference_as_percent_of_the_mean_size": 36.7, "mean_absolute_difference_in_changes_between_members_as_percent_of_their_mean_size": 86.4}, "r²SCAN against HSE06": {"on_each_member's_sign": {"agree": 3, "disagree": 0}, "on_each_pair's_order": {"agree": 3, "disagree": 0}, "mean_difference": -0.177, "mean_absolute_difference_as_percent_of_the_mean_size": 15.7, "mean_absolute_difference_in_changes_between_members_as_percent_of_their_mean_size": 34.1}}}, {"quantity": "the level +1/0 with the passivant, in eV over the valence edge of Si₀.₅Ge₀.₅", "methods_and_checks": ["Plane-wave PAW DFT, with waves that fade out about a cutoff of 510 eV and end at 561, the one k-point (¼, ¼, ¼) and 0.01 eV of Gaussian smearing. The meta-GGA r²SCAN and the screened hybrid HSE06 each relaxed all the atoms, at a fixed lattice. The learned potential PET-MAD proposed the forms. Each defect is in its lowest held charge, and a group such as OH is whole unless a note says otherwise. A layer's band edges are calculated apart, in the same functional on a k-mesh, and lined up by the potential at its inner atoms. They are the bulk material's, and lack a thin layer's confinement, though a monolayer's are those of the lone sheet. A crystal's have r²SCAN's shift from spin–orbit coupling, which nothing else has, and a glass's lie in the tails of its bands. Against 10 measured activation energies of H₂'s reaction with dangling bonds and of the H's loss, with zero-point terms, HSE06 was 0.35 eV off on average (16% of their size). That missed our marks, but beat predicting no change between like cases. The others' mean misses were: HISS 0.36 eV (17%), r²SCAN 0.39 eV (18%). At the Si and Ge of a channel, its barriers counted from H₂ in the gas were on average 0.33 eV too low (21%), and its energies to free an H atom 0.48 eV too high (18%). Some of the measured barriers count from H₂ dissolved in the oxide, which could move that first error by 0.1 eV (6%) either way. Those are all in Si, SiGe, SiC or SiO₂, and no other material's, passivant's or step's energy was checked. r²SCAN's anharmonic X–H stretches were on average 2.6% from 12 measured ones, some of them on free surfaces. That failed our check, as it did no better between like cases than predicting no change. Against 10 measured levels of dangling bonds at Si and SiC under SiO₂, HSE06 was 0.58 eV off on average (28% of the gap). That failed our check, as it did no better between like cases than predicting no change. On Si its +1/0 levels were on average 0.31 eV too low (28%), and its 0/−1 levels 0.13 eV too high (12%). On SiC those of a C adatom over a second-layer C, which may not be the measured centre, were 2.01 eV too high (62%). Against 46 measured levels of main-group defects in bulk crystals, placed in the middle of such stacks' channels, HSE06 gave a value for 43, and was 0.13 eV off on average (7% of the gap). That missed our marks, but beat predicting no change between like cases. Against 24 measured levels of transition metals placed likewise, HSE06 was 0.18 eV off on average (13% of the gap). That passed our check. Against 9 measured levels in insulators, which are less surely assigned, HSE06 gave a value for 7, and was 0.54 eV off on average (8% of the insulator's calculated gap), mostly too low. That missed our marks, but beat predicting no change between like cases. Against 36 measured valence offsets at insulators, HSE06 was 0.73 eV off on average (36% of their size), mostly too low. That missed our marks, but beat predicting no change between like cases. HSE06's isotropic hyperfine couplings were a median of 22% from 9 measured ones. That missed our marks, but beat predicting no change between like cases. For SiO₂ on strained Si₀.₅Ge₀.₅(001), the HSE06 barrier for electrons from Si₀.₅Ge₀.₅ into amorphous SiO₂, as a mean over its interfaces, is 0.70 eV (23%) under one laboratory's measurement. On SiO₂ on strained Si₀.₅Ge₀.₅(001): The disorder of so small a cell leaves a built-in field of about 0.5 V/nm in the film, in HSE06, which shifts its levels with depth."], "members": [{"member": "2 F", "note": "In HSE06 these two charges are never the lowest together.", "HSE06": -1.5, "HISS": -1.49, "TASK": -1.69, "r²SCAN": -1.62}, {"member": "2 H", "note": "In HSE06 these two charges are never the lowest together.", "HSE06": -2.34, "HISS": -2.33, "TASK": -3.05, "r²SCAN": -2.59}, {"member": "Cl", "note": "In HSE06 these two charges are never the lowest together.", "HSE06": 0.7, "HISS": 0.91, "TASK": 0.47, "r²SCAN": 0.4}, {"member": "F", "note": "In HSE06 these two charges are never the lowest together.", "HSE06": 0.5, "HISS": 0.68}, {"member": "H", "HSE06": 0.34, "HISS": 0.42, "TASK": 0.18, "r²SCAN": 0.12}, {"member": "H and F", "note": "In HSE06 these two charges are never the lowest together. With the passivant: In HSE06 these atoms have left their sites in the clean stack, by up to 1.6 Å: in charge 0, Si98. The energies and levels of such a charge include that rearrangement.", "HSE06": -2.55, "HISS": -2.59, "TASK": -3.34, "r²SCAN": -2.82}]}, {"quantity": "the level +1/−1 with the passivant, in eV over the valence edge of Si₀.₅Ge₀.₅", "methods_and_checks": ["Plane-wave PAW DFT, with waves that fade out about a cutoff of 510 eV and end at 561, the one k-point (¼, ¼, ¼) and 0.01 eV of Gaussian smearing. The meta-GGA r²SCAN and the screened hybrid HSE06 each relaxed all the atoms, at a fixed lattice. The learned potential PET-MAD proposed the forms. Each defect is in its lowest held charge, and a group such as OH is whole unless a note says otherwise. A layer's band edges are calculated apart, in the same functional on a k-mesh, and lined up by the potential at its inner atoms. They are the bulk material's, and lack a thin layer's confinement, though a monolayer's are those of the lone sheet. A crystal's have r²SCAN's shift from spin–orbit coupling, which nothing else has, and a glass's lie in the tails of its bands. Against 10 measured activation energies of H₂'s reaction with dangling bonds and of the H's loss, with zero-point terms, HSE06 was 0.35 eV off on average (16% of their size). That missed our marks, but beat predicting no change between like cases. The others' mean misses were: HISS 0.36 eV (17%), r²SCAN 0.39 eV (18%). At the Si and Ge of a channel, its barriers counted from H₂ in the gas were on average 0.33 eV too low (21%), and its energies to free an H atom 0.48 eV too high (18%). Some of the measured barriers count from H₂ dissolved in the oxide, which could move that first error by 0.1 eV (6%) either way. Those are all in Si, SiGe, SiC or SiO₂, and no other material's, passivant's or step's energy was checked. r²SCAN's anharmonic X–H stretches were on average 2.6% from 12 measured ones, some of them on free surfaces. That failed our check, as it did no better between like cases than predicting no change. Against 10 measured levels of dangling bonds at Si and SiC under SiO₂, HSE06 was 0.58 eV off on average (28% of the gap). That failed our check, as it did no better between like cases than predicting no change. On Si its +1/0 levels were on average 0.31 eV too low (28%), and its 0/−1 levels 0.13 eV too high (12%). On SiC those of a C adatom over a second-layer C, which may not be the measured centre, were 2.01 eV too high (62%). Against 46 measured levels of main-group defects in bulk crystals, placed in the middle of such stacks' channels, HSE06 gave a value for 43, and was 0.13 eV off on average (7% of the gap). That missed our marks, but beat predicting no change between like cases. Against 24 measured levels of transition metals placed likewise, HSE06 was 0.18 eV off on average (13% of the gap). That passed our check. Against 9 measured levels in insulators, which are less surely assigned, HSE06 gave a value for 7, and was 0.54 eV off on average (8% of the insulator's calculated gap), mostly too low. That missed our marks, but beat predicting no change between like cases. Against 36 measured valence offsets at insulators, HSE06 was 0.73 eV off on average (36% of their size), mostly too low. That missed our marks, but beat predicting no change between like cases. HSE06's isotropic hyperfine couplings were a median of 22% from 9 measured ones. That missed our marks, but beat predicting no change between like cases. For SiO₂ on strained Si₀.₅Ge₀.₅(001), the HSE06 barrier for electrons from Si₀.₅Ge₀.₅ into amorphous SiO₂, as a mean over its interfaces, is 0.70 eV (23%) under one laboratory's measurement. On SiO₂ on strained Si₀.₅Ge₀.₅(001): The disorder of so small a cell leaves a built-in field of about 0.5 V/nm in the film, in HSE06, which shifts its levels with depth."], "members": [{"member": "Cl", "HSE06": 0.59, "HISS": 0.88, "TASK": 0.41, "r²SCAN": 0.36}, {"member": "F", "HSE06": 0.43, "HISS": 0.72, "r²SCAN": 0.18}]}, {"quantity": "the level 0/−1 with the passivant, in eV over the valence edge of Si₀.₅Ge₀.₅", "methods_and_checks": ["Plane-wave PAW DFT, with waves that fade out about a cutoff of 510 eV and end at 561, the one k-point (¼, ¼, ¼) and 0.01 eV of Gaussian smearing. The meta-GGA r²SCAN and the screened hybrid HSE06 each relaxed all the atoms, at a fixed lattice. The learned potential PET-MAD proposed the forms. Each defect is in its lowest held charge, and a group such as OH is whole unless a note says otherwise. A layer's band edges are calculated apart, in the same functional on a k-mesh, and lined up by the potential at its inner atoms. They are the bulk material's, and lack a thin layer's confinement, though a monolayer's are those of the lone sheet. A crystal's have r²SCAN's shift from spin–orbit coupling, which nothing else has, and a glass's lie in the tails of its bands. Against 10 measured activation energies of H₂'s reaction with dangling bonds and of the H's loss, with zero-point terms, HSE06 was 0.35 eV off on average (16% of their size). That missed our marks, but beat predicting no change between like cases. The others' mean misses were: HISS 0.36 eV (17%), r²SCAN 0.39 eV (18%). At the Si and Ge of a channel, its barriers counted from H₂ in the gas were on average 0.33 eV too low (21%), and its energies to free an H atom 0.48 eV too high (18%). Some of the measured barriers count from H₂ dissolved in the oxide, which could move that first error by 0.1 eV (6%) either way. Those are all in Si, SiGe, SiC or SiO₂, and no other material's, passivant's or step's energy was checked. r²SCAN's anharmonic X–H stretches were on average 2.6% from 12 measured ones, some of them on free surfaces. That failed our check, as it did no better between like cases than predicting no change. Against 10 measured levels of dangling bonds at Si and SiC under SiO₂, HSE06 was 0.58 eV off on average (28% of the gap). That failed our check, as it did no better between like cases than predicting no change. On Si its +1/0 levels were on average 0.31 eV too low (28%), and its 0/−1 levels 0.13 eV too high (12%). On SiC those of a C adatom over a second-layer C, which may not be the measured centre, were 2.01 eV too high (62%). Against 46 measured levels of main-group defects in bulk crystals, placed in the middle of such stacks' channels, HSE06 gave a value for 43, and was 0.13 eV off on average (7% of the gap). That missed our marks, but beat predicting no change between like cases. Against 24 measured levels of transition metals placed likewise, HSE06 was 0.18 eV off on average (13% of the gap). That passed our check. Against 9 measured levels in insulators, which are less surely assigned, HSE06 gave a value for 7, and was 0.54 eV off on average (8% of the insulator's calculated gap), mostly too low. That missed our marks, but beat predicting no change between like cases. Against 36 measured valence offsets at insulators, HSE06 was 0.73 eV off on average (36% of their size), mostly too low. That missed our marks, but beat predicting no change between like cases. HSE06's isotropic hyperfine couplings were a median of 22% from 9 measured ones. That missed our marks, but beat predicting no change between like cases. For SiO₂ on strained Si₀.₅Ge₀.₅(001), the HSE06 barrier for electrons from Si₀.₅Ge₀.₅ into amorphous SiO₂, as a mean over its interfaces, is 0.70 eV (23%) under one laboratory's measurement. On SiO₂ on strained Si₀.₅Ge₀.₅(001): The disorder of so small a cell leaves a built-in field of about 0.5 V/nm in the film, in HSE06, which shifts its levels with depth."], "members": [{"member": "Cl", "note": "In HSE06 these two charges are never the lowest together.", "HSE06": 0.48, "HISS": 0.84, "TASK": 0.35, "r²SCAN": 0.32}, {"member": "F", "note": "In HSE06 these two charges are never the lowest together.", "HSE06": 0.37, "HISS": 0.75, "TASK": 0.06}, {"member": "H", "HSE06": 0.39, "HISS": 0.76, "TASK": 0.19, "r²SCAN": 0.18}, {"member": "N", "HSE06": -0.18, "HISS": 0.01, "TASK": -0.48, "r²SCAN": -0.35}, {"member": "NH", "note": "In HSE06 these two charges are never the lowest together. In HSE06's charge −1 the group has come apart, as H210 has left it. In HSE06's charge −2 the group has come apart, as H210 has left it. With the passivant: In HSE06's charge −1 and −2 the defect's rebonding has left Si94 short of a bond, about 5 Å away and 2.4 Å into the Si₀.₅Ge₀.₅ from interface 1, strained Si₀.₅Ge₀.₅(001) under SiO₂. In charge −1 an unpaired electron is centred there. A carrier on such an atom counts as staying at the defect, but the place given and the model of the images don't follow it there. ", "HSE06": 3.44, "HISS": 3.76, "TASK": 3.08, "r²SCAN": 2.95}]}]}